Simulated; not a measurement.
{"reaction": "NbF4I → NbF4 + I", "what": "Loss of I from tetrafluoroiodoniobium as a radical, in the gas", "about": "Each species is calculated as one uncharged molecule in vacuum, in its lowest form found, whatever its form in a real solid, liquid or vapour. Molecules are chosen to fill series, and some have never been made.", "series": ["Loss of X from NbF4X as a radical, in the gas", "Loss of I from NbIZ4 as a radical, in the gas"], "method": {"program": "The DFT code, in Gaussian basis sets, with all electrons and scalar relativity (X2C).", "structures": "Shapes, conformers and spins were searched with the learned potential OrbMol-v2. The lowest few of each spin were then relaxed in PBE0-D3(BJ), which also gave the harmonic vibrations. That used x2c-TZVPPall on C and H, and the energies' basis on other atoms.", "energies": "Single points on those structures, each with a search for lower electronic states, in x2c-TZVPPall (quadruple zeta from K on) with added diffuse functions, and with no counterpoise correction. Open shells are unrestricted, and so is a singlet where that lowers it. Each species has the spin that is lowest in ωB97M-V, which is the main method. ωB97M(2) is a double hybrid. Its second-order term can fail badly for a partly filled d shell, above all in the first row.", "CCSD(T)": "On restricted Hartree–Fock orbitals, in x2c-TZVPPall, plus MP2's change on going to x2c-QZVPPall with added diffuse functions. Hf to Hg instead have cc-pwCVTZ-PP and cc-pwCVQZ-PP, with core potentials. The valence is correlated, with any shells just under it, and the rest is frozen. It isn't extrapolated to a complete basis.", "thermal_terms": "An ideal gas at 1 bar, of rigid rotors with PBE0-D3(BJ)'s unscaled harmonic vibrations. The entropy of modes under about 100 cm⁻¹ is damped by Grimme's formula. Only one conformer counts, so entropies and free energies of floppy molecules are rough. All the methods share these terms, and the spin–orbit shift.", "charges_and_bond_orders": "Intrinsic charges and spin populations come from the DFT code's own form of intrinsic atomic orbitals, and bond orders are Wiberg–Mayer indices in similar orbitals.", "spin_orbit_coupling": "Its shift is that of self-consistent two-component PBE0, in a triple-zeta basis with spin–orbit core potentials on heavy atoms. A light degenerate radical has its first-order lowering instead, and a free F, Cl or Br atom has its hydride's shift plus that lowering (an atom's from the DFT code's built-in PBE atom)."}, "check_against_measurements": "This reaction counts as unchecked, as the check had too few cases like it. On 30 measured transition metals' bond enthalpies (nearly all to F, Cl or methyl, and none of them to Zr or Hf), ωB97M-V is off by a mean of 18 kJ/mol (4.8%), and passes the marks that were set beforehand.", "check_of_the_search": "Of 139 random reactions that were searched again, with 2.5 times the effort and other random starts, 0 of 263 species and 2 of 32 saddles came out over 4 kJ/mol lower. The largest fall in a barrier was 41 kJ/mol (13%). The reaction enthalpies moved by a mean of 0.1 kJ/mol (0.04%). That leaves out 1 whose repeat hadn't ended.", "products_less_reactants": {"enthalpy_at_298_K_kJ_per_mol": {"ωB97M-V": 184.1, "PBE0-D3(BJ)": 205.3, "r²SCAN-D4": 228.2, "ωB97M(2)": 209.4, "CCSD(T)": 205.2}, "agreement": "The 5 values agree on its sign. They span 44 kJ/mol, or 24% of ωB97M-V's.", "its_parts_kJ_per_mol": {"ωB97M-V electronic energy": 217.5, "spin–orbit shift": -31.1, "PBE0-D3(BJ) zero-point energy": -4.0, "heating to 298 K": 1.8}, "PBE0-D3(BJ)_entropy_at_298_K_J_per_mol_K": 133, "ωB97M-V_Gibbs_energy_at_1_bar_kJ_per_mol": {"298 K": 144, "500 K": 116, "700 K": 88}, "D3(BJ)_dispersion's_part_of_PBE0's_value_kJ_per_mol": 7.8}, "the_broken_bond_in_PBE0-D3(BJ)": {"ligand": "I", "distances_Å": {"Nb–I": 2.62}, "bond_order": 1.16, "relaxed_force_constant_N_per_m": 166, "ligand's_intrinsic_charge_e": -0.17, "ligand's_Bader_charge_e": -0.35, "electronic_energy_to_part_the_unrelaxed_fragments_kJ_per_mol": 324, "their_relaxation_afterwards_kJ_per_mol": {"the rest": -86, "the ligand": 0}}, "ceilings_on_the_rate": {"method": "A rough ceiling, as no path was searched: the equilibrium constant, times the rate at which the two products would rejoin if every collision of hard spheres 5 Å across did so, and at most kT/h. A barrier to rejoining, a change of spin or the need to line up makes the real rate lower, perhaps by powers of ten. It's the forward rate alone, in the high-pressure limit, so a small molecule at a reactor's pressure can be far slower, and a surface far faster. The rates aren't checked against measurements, and an error of 10 kJ/mol changes one 8-fold at 300 °C. The methods share their entropies, whose error can be tenfold too, and isn't in the spread.", "200 °C": {"log10_of_the_rate_per_s": {"ωB97M-V": -3.6, "PBE0-D3(BJ)": -5.9, "r²SCAN-D4": -8.5, "ωB97M(2)": -6.4, "CCSD(T)": -5.9}, "spread_across_methods_in_powers_of_ten": 4.9, "in_ωB97M-V": {"set_by": "the products' parting", "ΔH_kJ_per_mol": 184, "log10_of_the_prefactor_of_exp(−ΔH/RT)_per_s": 16.7}}, "300 °C": {"log10_of_the_rate_per_s": {"ωB97M-V": 0.0, "PBE0-D3(BJ)": -2.0, "r²SCAN-D4": -4.1, "ωB97M(2)": -2.3, "CCSD(T)": -2.0}, "spread_across_methods_in_powers_of_ten": 4.0, "in_ωB97M-V": {"set_by": "the products' parting", "ΔH_kJ_per_mol": 183, "log10_of_the_prefactor_of_exp(−ΔH/RT)_per_s": 16.7}}, "400 °C": {"log10_of_the_rate_per_s": {"ωB97M-V": 2.5, "PBE0-D3(BJ)": 0.8, "r²SCAN-D4": -1.0, "ωB97M(2)": 0.5, "CCSD(T)": 0.8}, "spread_across_methods_in_powers_of_ten": 3.4, "in_ωB97M-V": {"set_by": "the products' parting", "ΔH_kJ_per_mol": 183, "log10_of_the_prefactor_of_exp(−ΔH/RT)_per_s": 16.7}}}, "species": [{"species": "NbF4I", "name": "tetrafluoroiodoniobium", "formula": "F4INb", "spin": "singlet", "starts_relaxed": {"by the learned potential": 16, "by DFT, until clearly higher": 4}, "in_PBE0-D3(BJ)": {"bonds_to_the_centre": [{"ligand": "F", "count": 2, "distances_Å": {"Nb–F": 1.835}, "bond_order": 0.87, "relaxed_force_constant_N_per_m": 411, "ligand's_intrinsic_charge_e": -0.42}, {"ligand": "F", "count": 2, "distances_Å": {"Nb–F": 1.861}, "bond_order": 0.82, "relaxed_force_constant_N_per_m": 403, "ligand's_intrinsic_charge_e": -0.45}, {"ligand": "I", "count": 1, "distances_Å": {"Nb–I": 2.62}, "bond_order": 1.16, "relaxed_force_constant_N_per_m": 166, "ligand's_intrinsic_charge_e": -0.17}], "angles_degrees": {"F–Nb–F": [87, 131, 166], "F–Nb–I": [97, 115]}, "centre's_charge_e": {"intrinsic": 1.91, "Bader": 2.85}, "dipole_moment_D": 1.66, "highest_filled_level_eV": -8.86, "orbital_gap_eV": 5.22, "zero_point_energy_kJ_per_mol": 25.6, "entropy_at_298_K_J_per_mol_K": 384, "strongest_harmonic_infrared_bands_[cm⁻¹,km/mol]": [[197, 17], [266, 13], [294, 58], [698, 298], [725, 364]], "atoms_Å": "Nb 0.000 0.000 0.000; F -1.243 -1.082 -0.807; F 1.300 -0.968 -0.914; F 0.841 1.517 -0.601; F -1.417 1.097 0.501; I 0.691 -0.748 2.415"}}, {"species": "NbF4", "name": "niobium tetrafluoride", "formula": "F4Nb", "spin": "doublet", "⟨S²⟩_in_ωB97M-V": 0.751, "starts_relaxed": {"by the learned potential": 16, "by DFT, until clearly higher": 6}, "in_PBE0-D3(BJ)": {"bonds_to_the_centre": [{"ligand": "F", "count": 4, "distances_Å": {"Nb–F": 1.856}, "bond_order": 0.85, "relaxed_force_constant_N_per_m": 442, "ligand's_intrinsic_charge_e": -0.47}], "angles_degrees": {"F–Nb–F": [100, 130]}, "centre's_charge_e": {"intrinsic": 1.89, "Bader": 2.62}, "centre's_intrinsic_spin_population": 0.93, "dipole_moment_D": 0.0, "highest_filled_level_eV": -6.53, "orbital_gap_eV": 3.97, "zero_point_energy_kJ_per_mol": 21.6, "entropy_at_298_K_J_per_mol_K": 336, "strongest_harmonic_infrared_bands_[cm⁻¹,km/mol]": [[164, 59], [657, 118], [711, 485]], "atoms_Å": "Nb 0.000 0.000 0.000; F 0.040 1.350 -1.274; F -0.853 -0.076 1.647; F 1.773 0.017 0.551; F -0.960 -1.292 -0.924"}}, {"species": "I", "name": "iodine atom", "formula": "I", "smiles": "[I]", "spin": "doublet", "⟨S²⟩_in_ωB97M-V": 0.753}], "run_times": ["search over shapes, conformers and spins, with the learned potential OrbMol-v2, 2 runs (5 to 6 atoms): 16 to 17 s each on 4 vCPUs (AMD EPYC).", "PBE0-D3(BJ) relaxations and vibrations, in the DFT code, 3 runs (1 to 6 atoms): 6 to 812 s each on 4 vCPUs (AMD EPYC).", "single points in four functionals, with PBE0's charges and bond orders, in the DFT code, 3 runs (1 to 6 atoms): 7 to 105 s each on 4 vCPUs (AMD EPYC).", "PBE0 single points without and with spin–orbit coupling, in the DFT code, 3 runs (1 to 6 atoms): 4 to 21 s each on 4 vCPUs (AMD EPYC).", "CCSD(T) in a triple-zeta basis, and MP2 in a quadruple-zeta one, in the DFT code (6 atoms): 75 s on 16 vCPUs (AMD EPYC).", "CCSD(T) in a triple-zeta basis, and MP2 in a quadruple-zeta one, in the DFT code (5 atoms): 115 s on 8 vCPUs (AMD EPYC).", "CCSD(T) in a triple-zeta basis, and MP2 in a quadruple-zeta one, in the DFT code (1 atoms): 5 s on 4 vCPUs (AMD EPYC).", "PBE0-D3(BJ) single points of the two unrelaxed fragments, in the DFT code (5 atoms): 15 s on 4 vCPUs (AMD EPYC)."]}